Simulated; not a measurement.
{"formula": "Ge2P2S6", "space_group": "Pc", "property": "electronic permittivity and Born charges", "method": {"name": "HSE06 perturbation theory, with the ions held, on the structure from r²SCAN+rVV10", "program": "dft", "known_error": "In our tests of HSE06 on 19 crystals without moments, the electronic permittivity was typically 2% from the measured one, and at worst 35% too low."}, "notes": ["The indices and the reflectance, at normal incidence, hold well below the gap and above the vibrations, and the polarisability is by Clausius and Mossotti's relation. A single permittivity is a mean over directions, and the single index and the reflectance follow from the mean electronic permittivity. The principal indices are listed lowest first, and the birefringence is their spread.", "Tensors have x along a and y in the plane of a and b, and a Born tensor is that of the atom at its site's listed position, with a row for each direction of the field. An element's sites are numbered in the structure's order.", "The structure's stability wasn't tested in HSE06.", "The remaining notes are on the crystal's structure and ground state.", "The gap in r²SCAN+rVV10 is typically 20 to 30% too narrow, by our tests."], "caution": "Some of these results are doubtful; see the notes after them.", "structure": {"cell": {"a": 6.398, "b": 7.442, "c": 11.456, "beta": 123.29}, "sites": [["Ge", "2a", 0, 0.0947, 0], ["Ge", "2a", 0.4294, 0.3554, 0.4645], ["P", "2a", 0.8321, 0.1365, 0.2346], ["P", "2a", 0.8292, 0.3556, 0.3659], ["S", "2a", 0.0524, 0.4567, 0.8591], ["S", "2a", 0.2018, 0.0715, 0.3388], ["S", "2a", 0.4757, 0.4519, 0.276], ["S", "2a", 0.649, 0.0689, 0.7574], ["S", "2a", 0.6759, 0.2262, 0.0384], ["S", "2a", 0.9667, 0.2328, 0.5529]], "relaxed_in": "r²SCAN+rVV10", "starting_structure": "a guess, made by putting other elements into another crystal's structure, and relaxing or resizing it with learned potentials"}, "values": {"electronic_permittivity": 6.03, "refractive_index": 2.46, "principal_refractive_indices": [2.353, 2.395, 2.611], "birefringence": 0.257, "reflectance_below_the_gap": 0.177, "electronic_polarisability_Å3_per_formula_unit": 34.1, "electronic_permittivity_tensor": [[6.63, 0, -0.45], [0, 5.74, 0], [-0.45, 0, 5.73]], "born_charges_e": [{"site": "Ge1", "mean": 2.79, "tensor": [[2.62, -0.48, -0.85], [-0.42, 3.03, 0.47], [-0.94, 0.97, 2.7]]}, {"site": "Ge2", "mean": 2.63, "tensor": [[3.82, 0.45, 0.27], [-0.07, 2.17, 0.15], [0.23, 0.3, 1.88]]}, {"site": "P1", "mean": 2.01, "tensor": [[1.89, 0.64, -0.54], [1.03, 0.96, 0.18], [-0.19, -1.13, 3.19]]}, {"site": "P2", "mean": 2.14, "tensor": [[3.44, 0.48, 0.23], [0.44, 1.83, -1.1], [-0.04, -0.12, 1.14]]}, {"site": "S1", "mean": -1.59, "tensor": [[-2.58, -0.03, -0.61], [0.08, -1.73, -0.1], [-0.22, -0.03, -0.48]]}, {"site": "S2", "mean": -1.67, "tensor": [[-1.97, -0.9, -0.26], [-0.65, -1.27, -0.67], [-0.21, -0.23, -1.76]]}, {"site": "S3", "mean": -1.55, "tensor": [[-2.83, 0.08, 0.59], [0.16, -0.78, 0.32], [0.39, 0.07, -1.05]]}, {"site": "S4", "mean": -1.43, "tensor": [[-1.03, 0.54, 0.17], [0.63, -1.26, -0.27], [-0.16, -0.46, -1.99]]}, {"site": "S5", "mean": -1.71, "tensor": [[-1.95, 0.44, 0.79], [0.71, -0.77, -0.13], [1.1, 0.28, -2.42]]}, {"site": "S6", "mean": -1.61, "tensor": [[-1.42, 0.15, 0.2], [0.36, -2.19, 0.62], [0.03, 0.49, -1.21]]}]}, "ground_state": {"method": "r²SCAN+rVV10", "program": "dft", "energy_above_hull_meV_per_atom": 19, "magnetic_order": "none"}, "notes_on_the_results": {"notes": ["Those differ slightly, which adds to the error of any difference between the runs, and can by itself fail a check.", "The field's k-mesh was a little too coarse. So HSE06's response is corrected by two thirds of the change that r²SCAN shows from that mesh to a converged one, since HSE06's electronic permittivity changed by about that share in our tests. Uncorrected, the mean electronic permittivity is 5.90.", "Light that passes straight through the layers has indices of 2.353 and 2.611, which differ by 0.257."]}, "run_times": {"this_property": ["HSE06 single point (20 atoms, 12 k-points): 34 s on 16 vCPUs (Intel Xeon).", "HSE06 DFPT permittivity and Born charges with their ground state (20 atoms, 12 k-points): 12 min on 32 vCPUs (Intel Xeon).", "r²SCAN DFPT permittivity and Born charges with their ground state (20 atoms, 12 k-points): 2.0 min on 16 vCPUs (Intel Xeon).", "r²SCAN DFPT permittivity and Born charges with their ground state (20 atoms, 36 k-points, further k-points of its own for the field's response): 48 s on 16 vCPUs (Intel Xeon).", "Together these used 7.2 vCPU-hours."]}}